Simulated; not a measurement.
{"formula": "Ga2Te3", "space_group": "Cc", "property": "point defect", "of": {"defect": "interstitial Ga"}, "method": {"name": "HSE06 supercell at one k-point, with the atoms held where r²SCAN+rVV10 left them after a search in PBEsol, and corrected for its size", "program": "VASP 6.6.1, with our DFT code for the band gap and the permittivities, and pydefect 0.10.1 for the correction", "known_error": "This sort of defect wasn't checked systematically, but donors' levels deeper than 0.1 eV were 0.3 eV from measured ones on average, and anion vacancies' 0.5 eV."}, "notes": ["Charges from +3 to −1 were calculated, in a supercell of 50 atoms whose images lie 11.7 Å apart. There, at one mean-value k-point, away from Γ, VASP relaxed 15 defect structures with PBEsol, and then, with r²SCAN+rVV10, the best at each charge that the defect held. A relaxation stops, often at its first step in the second functional, once it is predicted to gain under 4 meV more in the first or 8 meV in the second, and that gain is counted. One that runs out of steps may have up to 50 meV left. The size correction (after Kumagai and Oba) uses a static permittivity of 12.0 to 15.3 by axis.", "Only its likeliest places were calculated, so a lower one may have been missed. Only the nearest neighbours are listed, so longer bonds may be left out.", "A shallow level's depth isn't the hybrid's own, since the model takes its mass and permittivity from the study in r²SCAN.", "The remaining notes are on the crystal's structure and ground state.", "Without spin–orbit coupling, a narrow gap in r²SCAN+rVV10 of a compound of Sb, Te, Hg or Tl can be too wide as well as too narrow.", "With spin–orbit coupling a gap in r²SCAN+rVV10 is usually too narrow, so it needn't be nearer the real one than the gap without."], "values": {"host_band_gap_eV": 1.35, "stable_charges": [3, 1, 0], "transition_levels": [{"charges": "+3/+1", "above_valence_band_eV": 0.39, "below_conduction_band_eV": 0.96}, {"charges": "+1/0", "above_valence_band_eV": 1.33, "below_conduction_band_eV": 0.02, "kind": "shallow donor"}]}, "structure": {"cell": {"a": 7.231, "b": 12.634, "c": 7.21, "beta": 108.83}, "sites": [["Ga", "4a", 0, 0.0866, 0], ["Ga", "4a", 0.0283, 0.2497, 0.5032], ["Te", "4a", 0.1275, 0.4176, 0.3581], ["Te", "4a", 0.1384, 0.2637, 0.8915], ["Te", "4a", 0.1697, 0.0772, 0.3873]], "relaxed_in": "r²SCAN+rVV10", "starting_structure": "a calculated one from the Materials Project"}, "ground_state": {"method": "r²SCAN+rVV10", "program": "our DFT code", "energy_above_hull_meV_per_atom": 0, "magnetic_order": "none"}, "notes_on_the_results": {"notes": ["VASP then ran HSE06 on five of the defect's structures and on the perfect cell, with the atoms held. Those are the states that were stable in r²SCAN or might become so, and the hybrid hasn't tested any other charge. The valence-band top is the perfect cell's highest level, moved by r²SCAN's step from its k-point to the true top, and the gap of 1.3 eV is HSE06's by our DFT code. These values leave out spin–orbit coupling, which narrows the ground state's gap by 0.16 eV.", "As the Fermi level rises through the gap, the defect's charge goes from +3 to +1, then 0. (+3/+1) lies 0.39 eV above the valence-band top and 0.96 eV below the conduction-band bottom. It takes more than one electron at once (negative U), and there the charge +2 lies 0.22 eV higher. (+1/0) is shallow: no deeper state of its electron was found, and a hydrogen-like model with a calculated band mass of 0.27 free-electron masses binds it by roughly 0.021 eV. No negative state was found to be stable in the gap (though the crossing (+1/−1) lies only 0.09 eV inside the conduction band).", "Counting from the valence-band top, the study from r²SCAN+rVV10's energies, in the same gap, has (+3/+1) at 0.31 eV; (+1/0) shallow, about 0.021 eV from the conduction-band bottom by a hydrogen-like model; (0/−1) at 1.34 eV.", "At a charge of +3, it has 4 Te at 2.61 to 2.67 Å. At a charge of +1, it has 4 Te at 2.81 to 3.41 Å and 3 Ga at 2.92 to 3.16 Å."]}, "run_times": {"this_property": ["Our DFT code, r²SCAN single point, 2 runs (10 atoms): 14 s (36 k-points) and 27 s (5×5×5 k-mesh) on 4 vCPUs (AMD EPYC).", "Our DFT code, r²SCAN single point with band energies (10 atoms, 36 k-points, bands at 79 k-points): 18 s on 16 vCPUs (AMD EPYC).", "Our DFT code, r²SCAN single point with band energies, 3 runs (10 atoms): from 18 s (4×4×4 k-mesh, bands at 4 k-points) to 26 s (36 k-points, bands at 46 k-points) on 4 vCPUs (AMD EPYC), summing to 68 s.", "Our DFT code, HSE06 single point with band energies (10 atoms, 60 k-points, bands at 5 k-points): 5.0 min on 16 vCPUs (AMD EPYC).", "Our DFT code, r²SCAN DFPT Γ-point phonons, permittivity and Born charges with their ground state (10 atoms, 80 k-points, 6×6×6 k-mesh for the density and further k-points of its own for the field's response): 3.9 min on 16 vCPUs (AMD EPYC).", "pydefect, finite-size charge corrections, 21 runs: 2 to 3 s each on 4 vCPUs, summing to 49 s.", "Its runs, timed or not, include those on the perfect crystal, and the semilocal search for the defect's structures."]}}